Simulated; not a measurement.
{"formula": "TeI4", "space_group": "I4_1/amd", "property": "the band gap in LAK, TASK, mTASK or HLE17, semilocal stand-ins for a hybrid", "method": {"name": "a meta-GGA made for gaps, starting from the crystal as relaxed in r²SCAN+rVV10", "program": "VASP 6.6.1", "settings": {"functional": "HLE17"}, "run_in": "HLE17", "in_general": "Each meta-GGA is self-consistent on the ground state's structure and magnetic order, without spin–orbit coupling. Against measured gaps, our mean signed errors for s–p semiconductors and for insulators over 4.5 eV were: TASK +0.1 and −0.5 eV, mTASK +0.4 and +0.5, LAK −0.2 and −2.4, HLE17 −0.3 and −1.7, and r²SCAN −0.6 and −2.5. All were low for oxides with empty d shells, and TASK averaged −0.7 in oxides and fluorides. VASP gives the levels, and our own scripts find the band edges. Any check in GPAW calls Libxc through a wrapper of our own for LAK and HLE17, and makes some of its PAW files afresh.", "caveats": ["HLE17's authors scaled its exchange and correlation empirically, partly to match semiconductors' measured band gaps, and this crystal may have been among those used."]}, "structure": {"origin_choice": 2, "cell": {"a": 16.895, "c": 11.79}, "sites": [["Te", "16h", 0, 0.1106, 0.229], ["I", "16h", 0, 0.12, 0.5051], ["I", "16h", 0, 0.1261, -0.005], ["I", "32i", 0.1237, 0.0015, 0.2399]], "relaxed_in": "r²SCAN+rVV10", "starting_structure": "a calculated one from the Materials Project"}, "values": {"band_gap_in_HLE17_in_eV": 1.71, "excess_of_the_least_direct_gap_over_the_band_gap_in_HLE17_in_eV": 0.03}, "notes_on_the_results": {"notes": ["Band gap in HLE17, by VASP, on the structure that r²SCAN+rVV10 gave: 1.71 eV, indirect, from the zone-boundary point k = (0.5, 0, 0.5) to a point near k = (0, 0, 0.53). At their nearest, the two edges' k-points lie 0.19 Å⁻¹ apart. The least direct gap is 1.74 eV, at a point near k = (0.31, 0, 0.48). Here k is in the reciprocal axes of the conventional cell.", "Band gap in r²SCAN+rVV10 itself, by our DFT code in the ground state: 1.75 eV, indirect, from the zone-boundary point k = (0.5, 0, 0.5) to a point near k = (0, 0, 0.53)."]}, "run_times": {"this_calculation": ["VASP, HLE17 ground state and band-edge search (40 atoms, 2×2×2 k-mesh): 86 min on 16 vCPUs (AMD EPYC)."]}}